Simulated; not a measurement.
{"formula": "NaInS2", "space_group": "R-3m", "property": "Seebeck coefficient against doping and temperature", "of": {"carriers": "holes"}, "method": {"name": "Boltzmann equation at a constant relaxation time, on HSE06's bands with spin–orbit coupling, as our own script fitted them to its levels and r²SCAN's", "program": "The DFT code and BoltzTraP2 26.3.1", "known_error": "In our only tests with gaps over 1 eV in r²SCAN, on three oxides and TiCoSb, whose gaps reach 2.2 eV, it fell short of all 14 measured coefficients, typically by a third."}, "notes": ["BoltzTraP2 interpolated the bands from 514 k-points that symmetry leaves distinct, and misses further points near the edges by about 1 meV.", "Each mass is that of one parabolic band with as many holes and the same conductivity or Seebeck coefficient.", "The values without an axis are for grains of all orientations side by side.", "While one sign of carrier conducts, the coefficient depends on how the relaxation time changes with energy, and not on its length. The second set of values has scattering in proportion to the density of states, which in doped crystals missed measurements by more, nearly always falling short, and sometimes had the wrong sign.", "Doping only moves the Fermi level in the static crystal's bands, which is crude at 10²¹ per cm³. Phonon drag and polarons are left out, and whether the crystal can be so doped or so heated isn't calculated.", "The remaining notes are on the crystal's structure and ground state.", "The gap in r²SCAN is typically 20 to 30% too narrow, by our tests."], "caution": "Some of these results are doubtful; see the notes after them.", "values": {"net_doping_per_cm3": [1e+18, 1e+19, 1e+20, 1e+21], "seebeck_coefficient_microvolt_per_K": {"300 K": [693, 495, 299, 121], "600 K": [775, 577, 379, 188], "900 K": [822, 624, 426, 232]}, "seebeck_coefficient_with_scattering_by_density_of_states_microvolt_per_K": {"300 K": [639, 442, 249, 88], "600 K": [731, 533, 336, 150], "900 K": [781, 583, 385, 194]}, "seebeck_coefficient_by_axis_microvolt_per_K": {"a": {"300 K": [694, 496, 300, 123], "600 K": [775, 576, 379, 187], "900 K": [819, 620, 422, 227]}, "c": {"300 K": [676, 478, 281, 93], "600 K": [783, 586, 389, 214], "900 K": [883, 685, 488, 304]}}, "conductivity_over_relaxation_time_1e18_per_ohm_m_s": {"300 K": [0.032, 0.32, 3.1, 28], "600 K": [0.026, 0.26, 2.6, 24], "900 K": [0.022, 0.22, 2.2, 21]}, "conductivity_over_relaxation_time_by_axis_1e18_per_ohm_m_s": {"a": {"300 K": [0.045, 0.45, 4.4, 39], "600 K": [0.037, 0.37, 3.6, 34], "900 K": [0.031, 0.31, 3.1, 29]}, "c": {"300 K": [0.0053, 0.053, 0.51, 4.0], "600 K": [0.0039, 0.039, 0.38, 3.5], "900 K": [0.0039, 0.039, 0.39, 3.9]}}, "fermi_level_below_the_valence_band_top_eV": {"300 K": [-0.15, -0.09, -0.02, 0.06], "600 K": [-0.35, -0.23, -0.11, 0.03], "900 K": [-0.57, -0.4, -0.22, -0.02]}, "conductivity_mass_in_electron_masses": {"300 K": [0.89, 0.89, 0.91, 1.0], "600 K": [1.1, 1.1, 1.1, 1.2], "900 K": [1.3, 1.3, 1.3, 1.4]}, "seebeck_mass_in_electron_masses": {"300 K": [4.7, 4.7, 4.7, 4.6], "600 K": [4.4, 4.4, 4.4, 4.3], "900 K": [4.3, 4.3, 4.3, 4.2]}, "highest_power_factor_over_relaxation_time_1e10_W_per_m_K2_s": {"300 K": 43, "600 K": 84, "900 K": 110}, "doping_at_that_power_factor_per_cm3": {"300 K": 6e+20, "600 K": 1e+21, "900 K": 1e+21}, "seebeck_coefficient_at_that_power_factor_microvolt_per_K": {"300 K": 159, "600 K": 188, "900 K": 232}, "gap_of_these_bands_eV": 2.8}, "structure": {"cell": {"a": 3.822, "c": 19.915}, "sites": [["Na", "3a", 0, 0, 0], ["In", "3b", 0, 0, 0.5], ["S", "6c", 0, 0, 0.24]], "relaxed_in": "r²SCAN", "starting_structure": "a measured one from the Crystallography Open Database"}, "ground_state": {"method": "r²SCAN", "program": "dft", "energy_above_hull_meV_per_atom": 0, "magnetic_order": "none"}, "notes_on_the_results": {"notes": ["The bands are r²SCAN's, corrected by a fit to HSE06's own levels at 58 k-points. Near the edges the fit misses a point that is left out of it by about 2 meV, on average.", "The bands have a gap of 2.80 eV, against a gap of 2.31 eV in r²SCAN with spin–orbit coupling.", "Within 0.3 eV of their top, the valence bands have maxima at a point near k = (0, 0.14, 0.97) (6 valleys) and at the zone-boundary point k = (0, 0, 1.5) (one valley, 0.09 eV lower). Here k is in the reciprocal axes of the conventional cell. Valleys with a barrier of under 15 meV between them count as one.", "The highest power factor is sought among the dopings of 10¹⁷ to 10²¹ per cm³ that give the coefficient the carriers' own sign, and leave the Fermi level within 0.5 eV of the gap. At 600 and 900 K it is still rising at one of those limits.", "The remaining notes are on the crystal's structure and ground state.", "Learned potentials relaxed some other structures of this formula and put them higher, and DFT didn't calculate them, so one may still be lower."]}, "run_times": {"this_property": ["r²SCAN+SOC single point with band energies, 3 runs (4 atoms, 108 k-points): from 3 s (bands at 3 k-points) to 13 s (bands at 58 k-points) on 4 vCPUs, summing to 22 s.", "r²SCAN+SOC single point with band energies, 2 runs (4 atoms, 108 k-points): 5 s (bands at 240 k-points) and 7 s (bands at 261 k-points) on 16 vCPUs.", "Gaussian-process model of a hybrid's correction to the bands, 3 runs: 2 s each on 4 vCPUs (Intel Xeon), summing to 6 s.", "HSE06+SOC single point with band energies, 2 runs (4 atoms, 64 k-points, light settings): 17 s (bands at 28 k-points) and 18 s (bands at 20 k-points) on 16 vCPUs (AMD EPYC).", "BoltzTraP2, band interpolation and Boltzmann transport (4 atoms, 6 bands, 514 irreducible k-points): 9 s on 4 vCPUs (Intel Xeon).", "BoltzTraP2, band interpolation and search for valleys (4 atoms, 6 bands, 514 irreducible k-points): 6 s on 4 vCPUs (Intel Xeon).", "Together these used 15 vCPU-minutes."]}}